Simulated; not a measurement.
{"formula": "C4HN7O3", "space_group": "P2_1/c", "property": "effective masses", "method": {"name": "r²SCAN+rVV10 without spin–orbit coupling or phonons, as the bare bands' conductivity masses, averaged over each edge's carriers at 300 K", "program": "The DFT code and BoltzTraP2 26.3.1"}, "notes": ["A carrier's mass is the harmonic mean over directions.", "The distance to the next band is the least at one k-point, among the states within 0.1 eV of the edge.", "A density-of-states mass gives the effective density of states at 300 K, and can lie under the conductivity mass where a band isn't parabolic.", "Values are capped at 50 mₑ. A heavier mass is only rough, and the interpolation's noise can make it far too light.", "Coordinates of k are in the reciprocal axes of the conventional cell.", "The remaining notes are on the crystal's structure and ground state.", "In a crystal of molecules, the gap in r²SCAN+rVV10 was typically 35 to 45% narrower than by G₀W₀ in our tests."], "structure": {"cell": {"a": 9.317, "b": 5.114, "c": 16.925, "beta": 117}, "sites": [["C", "4e", 0.077, 0.0808, 0.1465], ["C", "4e", 0.0806, 0.586, 0.3563], ["C", "4e", 0.2105, 0.0867, 0.9051], ["C", "4e", 0.2255, 0.1995, 0.4597], ["H", "4e", 0.2509, 0.7489, 0.5708], ["O", "4e", 0.2485, 0.5975, 0.6063], ["O", "4e", 0.2779, 0.712, 0.3321], ["O", "4e", 0.469, 0.0923, 0.9128], ["N", "4e", 0.0982, 0.8975, 0.1005], ["N", "4e", 0.1226, 0.7593, 0.314], ["N", "4e", 0.1821, 0.272, 0.1999], ["N", "4e", 0.2421, 0.0197, 0.5042], ["N", "4e", 0.3113, 0.1843, 0.6977], ["N", "4e", 0.3344, 0.0137, 0.8902], ["N", "4e", 0.4307, 0.1095, 0.7055]], "relaxed_in": "r²SCAN+rVV10", "starting_structure": "a measured one from the Crystallography Open Database"}, "values": {"electron_mass_mₑ": 6.5, "electron_masses_by_direction_mₑ": {"along b": 5.1, "at 6° from a": 7.0, "at 6° from the normal to the ab plane": 8.5}, "electron_density_of_states_mass_mₑ": 5.2, "effective_density_of_conduction_states_at_300_K_per_cm3": 3e+20, "conduction_bottom_at": "Γ", "distance_to_the_next_conduction_band_eV": 0.0, "hole_mass_mₑ": 7.8, "hole_masses_by_direction_mₑ": {"along b": 3.2, "at 27° from the normal to the bc plane": 15, "at 6° from [10−1]": "over 50"}, "hole_density_of_states_mass_mₑ": 12, "effective_density_of_valence_states_at_300_K_per_cm3": 9.9e+20, "valence_top_at": "near k = (0, 0.4, 0)", "distance_to_the_next_valence_band_eV": 0.0}, "ground_state": {"method": "r²SCAN+rVV10", "program": "dft", "energy_above_hull_meV_per_atom": 774, "magnetic_order": "none"}, "notes_on_the_results": {"notes": ["Holes, whose edge lies at a point near k = (0, 0.4, 0): 3.21 mₑ along b, 15.0 at 27° from the normal to the bc plane and 160 at 6° from [10−1], with a harmonic mean of 7.80. Their density-of-states mass, with all bands and valleys, is 11.6 mₑ. At the edge's own wavevector, the next band lies 0.04 eV lower. Among the states within 0.1 eV of the edge, that vertical distance falls to zero.", "The remaining notes are on the crystal's structure and ground state.", "Its volume ends 7% smaller than in the measured structure from which it began. The calculation leaves out thermal and zero-point expansion."], "on_the_method": {"known_error": "We have no test on crystals of molecules or on bands as narrow as its electrons' and holes', whose masses depend strongly on the functional, and whose real carriers often hop as small polarons."}}, "run_times": {"this_property": ["r²SCAN+rVV10 single point with band energies, 6 runs (60 atoms, 16 k-points): from 10 s (bands at 1 k-point) to 2.6 min (bands at 320 k-points) on 16 vCPUs, summing to 7.1 min.", "BoltzTraP2, band interpolation and Boltzmann transport (60 atoms, 8 bands, 314 irreducible k-points): 3 s on 4 vCPUs (AMD EPYC).", "Together these used 1.9 vCPU-hours."]}}